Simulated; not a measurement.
{"formula": "Sn3Sb", "space_group": "P4/mmm", "property": "electric field gradients and quadrupole couplings", "method": {"name": "r²SCAN+rVV10", "program": "dft", "known_error": "In our tests on 74 crystals, 83 quadrupole couplings of various elements lay typically 10% from the measured ones, and within 25% four times in five, though small ones can be far off."}, "notes": ["Spin–orbit coupling is left out, which can move the gradients at and beside Sn and Sb. In our tests it moved some heavy elements' by next to nothing, and Bi's in Bi₂Se₃ by over half."], "caution": "Some of these results are doubtful; see the notes after them.", "values": {"sites": null}, "structure": {"cell": {"a": 4.314, "c": 6.085}, "sites": [["Sn", "1a", 0, 0, 0], ["Sn", "1b", 0, 0, 0.5], ["Sn", "1c", 0.5, 0.5, 0], ["Sb", "1d", 0.5, 0.5, 0.5]], "relaxed_in": "r²SCAN+rVV10", "starting_structure": "a calculated one from the Alexandria database"}, "ground_state": {"method": "r²SCAN+rVV10", "program": "dft", "energy_above_hull_meV_per_atom": 60, "magnetic_order": "none"}, "notes_on_the_results": {"notes": ["The gradients are for atoms at rest. Vzz is the tensor's principal value of largest size, in 10²¹ V/m², and η its asymmetry. C_Q is the size of eQVzz/h, for ¹²¹Sb, which has spin 5/2 and Q = −543 mb (Stone, IAEA, INDC(NDS)-0833, 2021). A site's number counts its element's sites in the structure's order. None is given as a value, since a gradient at Sb didn't settle.", "The gradient at Sb didn't settle, since its Vzz of about +0.93 changes by 0.28 on a coarser mesh of k-points.", "Vzz at other sites: Sn1 −0.91, Sn2 −6.63, Sn3 +5.91.", "At another element's site that isn't called unsure, a coarser mesh of k-points may change the gradient by up to a quarter, or by 0.04 × 10²¹ V/m² where it is small."]}, "run_times": {"this_property": ["r²SCAN+rVV10 single point with electric field gradients, 2 runs (4 atoms): 9 s (3,528 k-points) and 16 s (8,788 k-points) on 16 vCPUs (AMD EPYC)."]}}